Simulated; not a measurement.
{"formula": "BaZrO3", "space_group": "Pm-3m", "property": "refractive index and optical absorption", "method": {"name": "r²SCAN by independent particles, moved to HSE06's gap, without excitons, local fields, phonons or spin–orbit coupling", "program": "dft", "known_error": "In our tests on 54 crystals with direct gaps over 1.2 eV, it missed the refractive index measured below the gap by 3% on average, while Abbe numbers were about a quarter too high, and absorption near the edge was often only half the measured."}, "notes": ["The remaining notes are on the crystal's structure and ground state.", "The gap in r²SCAN is typically 20 to 30% too narrow, by our tests."], "structure": {"cell": {"a": 4.205}, "sites": [["Ba", "1a", 0, 0, 0], ["Zr", "1b", 0.5, 0.5, 0.5], ["O", "3c", 0, 0.5, 0.5]], "relaxed_in": "r²SCAN", "starting_structure": "a calculated one from the Open Quantum Materials Database"}, "values": {"refractive_index_at_long_wavelengths": 2.03, "electronic_permittivity": 4.14, "refractive_index_at_589_nm": 2.08, "abbe_number": 36, "onset_of_direct_absorption_at_1_per_μm_eV": 5.0, "onset_above_band_gap_eV": 0.31, "onset_of_direct_absorption_at_10_per_μm_eV": 5.55, "direct_absorption_at_589_nm_per_μm": 0, "efficiency_of_an_ideal_solar_cell_0.5_μm_thick_by_direct_absorption_percent": 0.0}, "measured": ["The measured optical gap is 4.76 eV, assuming an indirect gap, at an unstated temperature, from a Tauc plot of transmission, on a single crystal, taken here to be of the form with space group Pm-3m (Xin et al., CrystEngComm, 2019).", "A measured optical gap includes the effect of vibrations, which usually narrow it, by as much as 1 eV in the widest gaps. The exciton's binding lowers it too, and only some calculations include that. It can lie above a calculated one where the gap is indirect or forbidden, or where it is read from a Tauc plot, which depends on the kind of transition that is assumed.", "Measured: electronic permittivity 4."], "ground_state": {"method": "r²SCAN", "program": "dft", "energy_above_hull_meV_per_atom": 0, "magnetic_order": "none"}, "notes_on_the_results": {"notes": ["Every transition is moved up by 1.01 eV, which makes the least direct gap 4.97 eV, as in HSE06. The band gap in HSE06 is 4.69 eV, and without phonons nothing is absorbed between the two.", "The transition across r²SCAN's least direct gap, at Γ, is weak: its Kane energy 2|p|²/m is 0.78 eV, as a mean over polarisations. Several states lie at each end, and the Kane energy is summed over those at one end. The first transition at that point whose mean Kane energy is 1 eV or more lies 0.78 eV higher.", "Up to 12 eV, the mean ε₂, smoothed, has peaks of 8.1 at 7.8 eV, 7.6 at 9.6 eV and 6.7 at 11.0 eV.", "The onsets share the error of HSE06's gap. In our tests on crystals other than halides to which it gave 4 to 6 eV, HSE06 missed 14 measured band gaps by 0.4 eV on average, nearly always too narrow, and 28 edges of absorption by as much, either way.", "The remaining notes are on the crystal's structure and ground state.", "The crystal's relaxation began in space group P4mm with 5 atoms in the primitive cell, and ended within 0.03 Å of the higher symmetry of space group Pm-3m."]}, "run_times": {"this_property": ["HSE06 single point with band energies (5 atoms, 5×5×5 k-mesh, bands at 1 k-point): 10 s on 16 vCPUs (Intel Xeon).", "r²SCAN single point with independent-particle optics, 2 runs (5 atoms, 256 k-points): 3 s (1 k-point for the optics, 20 empty bands) and 13 s (27 empty bands) on 4 vCPUs (AMD EPYC).", "Together these used 3.7 vCPU-minutes."]}}